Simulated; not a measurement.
{"formula": "Rb2Sc2In2O7", "space_group": "P-31m", "property": "spin–orbit splittings at the band edges", "method": {"name": "r²SCAN with spin–orbit coupling", "program": "dft", "known_error": "In our tests on 11 semiconductors with no atom heavier than tellurium, r²SCAN's split-off energies were typically 5% under the measured ones (in Carrier and Wei, arXiv:cond-mat/0403409), while its gaps are usually too narrow, and its spin splittings have had only one test against measurement (Sakano et al., arXiv:1205.3005)."}, "notes": ["The bands, and so the gap, were made self-consistent with spin–orbit coupling, with no atom moved.", "The crystal has an inversion, which with time reversal keeps every level twofold, so no band's spins are split.", "The remaining notes are on the crystal's structure and ground state.", "The gap in r²SCAN is typically 20 to 30% too narrow, by our tests."], "values": {"r²SCAN_gap_without_the_coupling_eV": 3.23, "r²SCAN_gap_with_the_coupling_eV": 3.22, "valence_top_at": "Γ", "conduction_bottom_at": "Γ", "valence_spin_splitting_meV": 0, "valence_spin_splitting_coefficient_α_eV_Å": 0, "conduction_spin_splitting_meV": 0, "conduction_spin_splitting_coefficient_α_eV_Å": 0}, "structure": {"cell": {"a": 5.562, "c": 7.334}, "sites": [["Rb", "2c", "1/3", "2/3", 0], ["Sc", "2d", "1/3", "2/3", 0.5], ["In", "2e", 0, 0, 0.2774], ["O", "1a", 0, 0, 0], ["O", "6k", 0.3615, 0, 0.3412]], "relaxed_in": "r²SCAN", "starting_structure": "a calculated one, made by putting other elements into a structure from the Materials Project or the Crystallography Open Database and relaxing it with the learned potential PET-OMat"}, "ground_state": {"method": "r²SCAN", "program": "dft", "energy_above_hull_meV_per_atom": 30, "magnetic_order": "none"}, "notes_on_the_results": {"notes": ["Without the coupling, the valence edge at Γ has three levels within 49 meV. With it, the second pair of levels there lies 6.4 meV lower than the first, and the third 64 meV lower. The closest fit to one threefold level has a split-off energy of 28 meV. That doesn't count as a value, since the fit misses one of the levels by 6.0 meV.", "Without the coupling, the conduction edge isn't a threefold level that lies clear of the other bands, so it gets no split-off energy."]}, "run_times": {"this_property": ["r²SCAN+SOC single point with band energies (13 atoms, 48 k-points, with a search for the band edges over many further k-points): 7 s on 16 vCPUs (Intel Xeon)."]}}